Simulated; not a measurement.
{"material": "Na(110) on W-ended W₂B(001) (CuAl₂ structure)", "family": "metal films on borides", "design": {"metal": "Na(110)", "substrate": "W2B(001):W"}, "interface": "Na(110) on W-ended W₂B(001) (CuAl₂ structure)", "metal_structure": "bcc", "model": "A clean film on a clean face, at 0 K. It is strained to a common cell with at least six of its atoms to a layer, and never to a smaller one or a multiple of that, even where the two lattices match, so it usually meets the face at many different sites. The work of adhesion is the work to part them, or twice the metal's surface energy if that is less. The contact angle follows from it by the Young–Dupré equation.", "method": "r²SCAN+rVV10 with PAW at 450 eV, in the DFT code. The learned potential PET-MAD searched for the face's reconstruction and the film's placing, and DFT relaxed the lowest that it found, with the ceramic's lower half held and the film's outer layers rigid. There is no dipole correction. Each material's crystal and surface energy, and an insulator's band edges, were calculated once beforehand, and aren't among this design's timed runs.", "check_against_measurements": {"summary": "The work of adhesion was compared with published wetting, mostly read at second hand (Samsonov 1973, Passerone 2006 and 2007, and others). Nearly all is of liquid drops, whose works were divided by 0.78, the median ratio of the liquids' measured tensions to the calculated surface energies. On 18 pairs, changes were 1.21 J/m² off, against 1.36 for predicting none. All 18 were calculated to wet fully, though 13 were measured at over 90°, perhaps on oxidised faces. Each value is then twice the metal's surface energy, whatever the substrate. With one disputed pair, Cu on TiB₂, the method is no better than predicting no change. The height is unchecked. Those pairs are all on TiB₂, ZrB₂ and HfB₂, so the other borides are unchecked, as are films of Sb, Bi and compounds.", "properties": {"work of adhesion": {"bar": "missed, with an error in a change of 1.21 J/m² where at most 0.45 was allowed, and 55% of signs right where 80% were needed", "least_change_taken_as_resolved": "1.3 J/m²"}}}, "known_limit": "The work to part is the strained film's, while the metal's surface energy is the unstrained one. The contact angle, the cap on the work of adhesion and any interface energy therefore mix the two, and may be biased where the strain changes the film's area by over 5%, as it does in this cell. The size of that bias wasn't calculated.", "warnings": ["This face's ending names its highest atoms, or an ionic crystal's highest cation, which needn't make up its whole outer plane."], "work_of_adhesion_J_per_m2": 0.53, "work_to_part_J_per_m2": 1.6, "work_to_part_before_sides_relax_J_per_m2": 1.63, "work_to_part_by_PET_MAD_J_per_m2": 1.42, "given_back_as_sides_relax_J_per_m2": {"film": 0.02, "ceramic": 0.02}, "contact_angle_degrees": 0, "metal_surface_energy_J_per_m2": 0.26, "ceramic_surface_energy_mean_of_both_faces_J_per_m2": 3.58, "first_layer_above_highest_ceramic_atom_angstrom": 2.78, "first_layer_to_nearest_ceramic_atom": {"Na–W": {"least_angstrom": 3.09, "mean_angstrom": 3.16, "film_atoms": 8, "film_atoms_near_the_least": 8, "near_means_within_angstrom": 0.35}, "Na–B": {"least_angstrom": 3.41, "mean_angstrom": 4.13, "film_atoms": 8, "film_atoms_near_the_least": 2, "near_means_within_angstrom": 0.35}}, "in_the_top_angstrom_of_a_cell_of_the_bare_face": "4 W and 1 B", "area_angstrom2": 92.4, "film_principal_strains": [-0.0109, -0.0675], "angle_as_laid_between_film_shortest_in_plane_bond_and_face_shortest_repeat_degrees": 36.9, "k_mesh": [5, 2, 1], "crystals": ["W₂B is indexed in I4/mcm, with a = 5.551 Å, c = 4.748 Å, as DFT relaxed it. It started from the Crystallography Open Database's entry 1511333, which PET-MAD relaxed first."], "structure_relaxed_by_PET_MAD": {"cell_angstrom": [[5.551, 0.0, 0.0], [0.0, 16.652, 0.0], [0.0, 0.0, 30.803]], "elements": ["W", "W", "W", "W", "W", "W", "W", "W", "W", "W", "W", "W", "B", "B", "B", "B", "B", "B", "W", "W", "W", "W", "W", "W", "W", "W", "W", "W", "W", "W", "B", "B", "B", "B", "B", "B", "W", "W", "W", "W", "W", "W", "W", "W", "W", "W", "W", "W", "B", "B", "B", "B", "B", "B", "W", "W", "W", "W", "W", "W", "W", "W", "W", "W", "W", "W", "B", "B", "B", "B", "B", "B", "Na", "Na", "Na", "Na", "Na", "Na", "Na", "Na", "Na", "Na", "Na", "Na", "Na", "Na", "Na", "Na", "Na", "Na", "Na", "Na", "Na", "Na", "Na", "Na", "Na", "Na", "Na", "Na", "Na", "Na", "Na", "Na"], "positions_angstrom": [[4.464, 14.732, 13.319], [4.493, 3.635, 13.33], [4.497, 9.151, 13.307], [1.054, 13.032, 13.33], [1.088, 1.894, 13.321], [1.065, 7.504, 13.305], [1.911, 15.599, 13.335], [1.884, 4.489, 13.311], [1.946, 10.056, 13.308], [3.646, 12.15, 13.297], [3.668, 1.064, 13.322], [3.598, 6.596, 13.32], [2.767, 13.876, 11.973], [2.78, 2.778, 11.983], [2.777, 8.327, 11.949], [0.004, 16.64, 12.448], [-0.01, 5.567, 12.484], [0.009, 11.091, 12.485], [1.786, 12.014, 10.986], [1.793, 0.914, 10.987], [1.792, 6.457, 10.981], [3.758, 15.742, 10.988], [3.765, 4.64, 10.993], [3.762, 10.197, 10.981], [4.641, 12.894, 10.982], [4.639, 1.792, 10.989], [4.641, 7.336, 10.985], [0.908, 14.866, 10.991], [0.909, 3.762, 10.986], [0.904, 9.316, 10.982], [0.001, 0.002, 9.726], [0.0, 5.548, 9.719], [0.001, 11.104, 9.713], [2.774, 13.876, 9.928], [2.776, 2.775, 9.925], [2.775, 8.324, 9.932], [4.608, 14.82, 8.586], [4.608, 3.718, 8.586], [4.608, 9.269, 8.586], [0.943, 12.934, 8.586], [0.943, 1.833, 8.586], [0.943, 7.384, 8.586], [1.833, 15.71, 8.586], [1.833, 4.608, 8.586], [1.833, 10.159, 8.586], [3.718, 12.044, 8.586], [3.718, 0.943, 8.586], [3.718, 6.494, 8.586], [2.775, 13.877, 7.439], [2.775, 2.775, 7.439], [2.775, 8.326, 7.439], [0.0, 0.0, 7.448], [0.0, 5.551, 7.448], [0.0, 11.102, 7.448], [1.818, 12.063, 6.24], [1.818, 0.961, 6.24], [1.818, 6.512, 6.24], [3.733, 15.691, 6.24], [3.733, 4.589, 6.24], [3.733, 10.14, 6.24], [4.59, 12.92, 6.24], [4.59, 1.819, 6.24], [4.59, 7.369, 6.24], [0.961, 14.834, 6.24], [0.961, 3.732, 6.24], [0.961, 9.283, 6.24], [0.0, 16.652, 5.51], [0.0, 5.55, 5.51], [0.0, 11.101, 5.51], [2.776, 13.877, 5.5], [2.776, 2.775, 5.5], [2.776, 8.326, 5.5], [0.042, 2.288, 16.18], [2.9, 4.238, 16.19], [0.072, 6.156, 15.902], [2.824, 8.501, 16.043], [0.038, 10.848, 15.831], [2.837, 13.002, 16.12], [0.129, 14.921, 16.161], [2.821, 0.254, 16.187], [0.165, 0.257, 19.331], [2.942, 2.324, 19.349], [0.165, 4.41, 19.293], [2.938, 6.482, 19.275], [0.158, 8.573, 19.141], [2.939, 10.676, 19.243], [0.159, 12.751, 19.253], [2.939, 14.84, 19.341], [0.19, 2.344, 22.327], [2.965, 4.425, 22.327], [0.19, 6.507, 22.327], [2.965, 8.588, 22.327], [0.19, 10.67, 22.327], [2.965, 12.751, 22.327], [0.19, 14.833, 22.327], [2.965, 0.262, 22.327], [0.19, 0.262, 25.303], [2.965, 2.344, 25.303], [0.19, 4.425, 25.303], [2.965, 6.507, 25.303], [0.19, 8.588, 25.303], [2.965, 10.67, 25.303], [0.19, 12.751, 25.303], [2.965, 14.833, 25.303]]}, "structure_relaxed_by_DFT": {"cell_angstrom": [[5.551, 0.0, 0.0], [0.0, 16.652, 0.0], [0.0, 0.0, 30.803]], "elements": ["W", "W", "W", "W", "W", "W", "W", "W", "W", "W", "W", "W", "B", "B", "B", "B", "B", "B", "W", "W", "W", "W", "W", "W", "W", "W", "W", "W", "W", "W", "B", "B", "B", "B", "B", "B", "W", "W", "W", "W", "W", "W", "W", "W", "W", "W", "W", "W", "B", "B", "B", "B", "B", "B", "W", "W", "W", "W", "W", "W", "W", "W", "W", "W", "W", "W", "B", "B", "B", "B", "B", "B", "Na", "Na", "Na", "Na", "Na", "Na", "Na", "Na", "Na", "Na", "Na", "Na", "Na", "Na", "Na", "Na", "Na", "Na", "Na", "Na", "Na", "Na", "Na", "Na", "Na", "Na", "Na", "Na", "Na", "Na", "Na", "Na"], "positions_angstrom": [[4.484, 14.753, 13.278], [4.514, 3.662, 13.309], [4.52, 9.168, 13.281], [1.036, 13.021, 13.307], [1.076, 1.882, 13.282], [1.049, 7.495, 13.272], [1.896, 15.618, 13.3], [1.873, 4.522, 13.273], [1.955, 10.068, 13.285], [3.652, 12.131, 13.264], [3.702, 1.045, 13.286], [3.596, 6.59, 13.298], [2.763, 13.875, 11.988], [2.79, 2.782, 12.008], [2.783, 8.329, 11.956], [0.012, 16.647, 12.39], [-0.02, 5.569, 12.419], [0.018, 11.097, 12.436], [1.788, 12.027, 10.973], [1.802, 0.931, 10.973], [1.793, 6.473, 10.966], [3.755, 15.726, 10.971], [3.762, 4.626, 10.976], [3.765, 10.183, 10.966], [4.625, 12.896, 10.967], [4.631, 1.795, 10.975], [4.632, 7.342, 10.97], [0.922, 14.862, 10.976], [0.932, 3.759, 10.972], [0.926, 9.313, 10.968], [0.002, 0.002, 9.731], [0.0, 5.548, 9.73], [0.001, 11.104, 9.726], [2.772, 13.876, 9.857], [2.78, 2.779, 9.85], [2.778, 8.328, 9.865], [4.608, 14.82, 8.586], [4.608, 3.718, 8.586], [4.608, 9.269, 8.586], [0.943, 12.934, 8.586], [0.943, 1.833, 8.586], [0.943, 7.384, 8.586], [1.833, 15.71, 8.586], [1.833, 4.608, 8.586], [1.833, 10.159, 8.586], [3.718, 12.044, 8.586], [3.718, 0.943, 8.586], [3.718, 6.494, 8.586], [2.775, 13.877, 7.439], [2.775, 2.775, 7.439], [2.775, 8.326, 7.439], [0.0, 0.0, 7.448], [0.0, 5.551, 7.448], [0.0, 11.102, 7.448], [1.818, 12.063, 6.24], [1.818, 0.961, 6.24], [1.818, 6.512, 6.24], [3.733, 15.691, 6.24], [3.733, 4.589, 6.24], [3.733, 10.14, 6.24], [4.59, 12.92, 6.24], [4.59, 1.819, 6.24], [4.59, 7.369, 6.24], [0.961, 14.834, 6.24], [0.961, 3.732, 6.24], [0.961, 9.283, 6.24], [0.0, 16.652, 5.51], [0.0, 5.55, 5.51], [0.0, 11.101, 5.51], [2.776, 13.877, 5.5], [2.776, 2.775, 5.5], [2.776, 8.326, 5.5], [-0.014, 2.292, 16.175], [2.824, 4.245, 16.201], [0.012, 6.127, 15.911], [2.796, 8.456, 16.063], [0.021, 10.876, 15.842], [2.816, 12.985, 16.148], [0.1, 14.916, 16.161], [2.792, 0.26, 16.178], [0.158, 0.26, 19.292], [2.931, 2.322, 19.329], [0.153, 4.403, 19.263], [2.93, 6.473, 19.267], [0.148, 8.566, 19.104], [2.93, 10.674, 19.212], [0.157, 12.756, 19.228], [2.935, 14.849, 19.319], [0.188, 2.342, 22.308], [2.963, 4.423, 22.308], [0.188, 6.505, 22.308], [2.963, 8.586, 22.308], [0.188, 10.668, 22.308], [2.963, 12.75, 22.308], [0.188, 14.831, 22.308], [2.963, 0.26, 22.308], [0.188, 0.26, 25.285], [2.963, 2.342, 25.285], [0.188, 4.423, 25.285], [2.963, 6.505, 25.285], [0.188, 8.586, 25.285], [2.963, 10.668, 25.285], [0.188, 12.75, 25.285], [2.963, 14.831, 25.285]]}, "work_of_adhesion_is_capped": "The calculated work to part is larger than the metal's own work of cohesion, so the work of adhesion is the latter. The work to part is the interface's, and a margin of under about 0.1 J/m² doesn't settle which would break first.", "run_times": ["search of a film's placings with PET-MAD (104 atoms): 61 s on 16 vCPUs (AMD EPYC).", "r²SCAN+rVV10 relaxation of a slab, 5 runs (32 to 104 atoms): 43 to 477 s each on 16 vCPUs (AMD EPYC, Intel Xeon)."]}